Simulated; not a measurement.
{"title": "HF breaking the C–C back bond of (*C)₂(*CF)CF, on diamond(100)-(2×1), with one F on each dimer atom", "sort": "cleavage of a back bond", "process": "chemical etching, by neutral molecules or atoms in a vacuum, with no ions, light or solvent", "equation": "(*C)₂(*CF)CF + HF(g) → (*C)(*CF)CF₂ + *CH", "notation": "A star marks an atom that is bound to the rest of the solid, a dot a dangling bond, and (g) one molecule or atom in the gas.", "surface": "diamond(100)-(2×1), with one F on each dimer atom. It was made from the H-ended face, with F in place of each H.", "molecules": ["HF, hydrogen fluoride"], "series": [{"series": "A molecule breaks one of a surface atom's bonds (the proton's relay: none; the surface: diamond(100)-(2×1), with one F on each dimer atom; the site: 1; the bond: to *C (a back bond); the atom's end groups: F; the atom's bonds to the solid: 3)", "what_changes": "the etchant", "here": "HF"}, {"series": "A molecule breaks one of a surface atom's bonds (the etchant: HF; the proton's relay: none; the surface: diamond(100)-(2×1), with one F on each dimer atom; the site: 1; the atom's end groups: F; the atom's bonds to the solid: 3; the kind of bond: one to the solid)", "what_changes": "the bond", "here": "to *C (a back bond)"}, {"series": "A molecule breaks one of a surface atom's bonds (the etchant: HF; the proton's relay: none; the atom's end groups: F; the atom's bonds to the solid: 3; the kind of bond: one to the solid)", "what_changes": "the surface and its site, and where an atom has unlike bonds the one that breaks", "here": "diamond(100)-(2×1), with one F on each dimer atom; site 1; (*C)₂(*CF)CF; bond to *C (a back bond)"}, {"series": "A molecule breaks one of a surface atom's bonds (the etchant: HF; the proton's relay: none; the surface: diamond(100)-(2×1), with one F on each dimer atom; the site: 1; the atom's end groups at first: F; the kind of bond: one to the solid; the earlier steps' gas: F₂)", "what_changes": "the number of earlier steps on that atom, and where an atom has unlike bonds the one that breaks", "here": "0, (*C)₂(*CF)CF, bond to *C (a back bond)"}], "method": {"slab": "The slab was cut from the bulk crystal, with 8 atomic layers and a back of H-ended dimers. The lowest 3 layers and their H are held. For this record DFT relaxed all but the 64 held atoms of the slab's 160 (C₁₂₈H₁₆F₁₆), in a periodic cell of 10.06 by 10.06 Å at 90° (1.01 nm²) that is 25 Å high. The cell's sides and the held atoms' places were set beforehand, with our DFT code, another plane-wave PAW code.", "dft": "Plane-wave PAW DFT in VASP 6.6.1, with a cutoff of 500 eV, a 2×2 mesh of k-points shifted from Γ by 0.5 and 0.5 of a step, Gaussian smearing of 0.01 eV and a dipole correction. Each gas is one molecule in a box, at the same cutoff. The PAW datasets are VASP's C_GW_new, F_GW_new and H_GW, whose projectors are applied in real space on slabs. Structures were converged on r²SCAN+rVV10's own forces, to 0.03 eV/Å unless a doubt says otherwise, by our optimiser, in which a learned potential only chooses the next point. Each energy is then a single point from a fresh start, with its total moment held at a whole number. Where a closed shell on a slab had orbitals that polarise easily, or a narrow gap, a start with opposed moments was tried too, and a triplet if that won, if the gap was narrow or, in r²SCAN+rVV10, if one atom had filled and empty levels close together. A molecule with a small gap was tried at other total moments. Other methods began from r²SCAN+rVV10's moments, and on a slab kept an open shell's total. The lowest state is given, and that search can miss a lower one. The values in HSE06-D3(BJ), rev-vdW-DF2 and RPBE are such single points on r²SCAN+rVV10's structures, and not those methods' own minima or saddles. RPBE has no dispersion term, so can put a state that dispersion binds, as it does a large adsorbed molecule, far too high. Short launches in RPBE start each run, seed its spins, and print the charges of r²SCAN+rVV10's orbitals, which they then hold still. Their energies and forces, of which VASP can warn, aren't used. HSE06's exact exchange is on VASP's coarser grid (PRECFOCK = Fast), which by an estimate puts about 1% of such cases off by 0.02 to 0.05 eV, or over 10% of a small value.", "search": "Paths were searched with the potential PET-MAD (PET-MAD-S 1.6, learned from r²SCAN without spin), with D3(BJ) added. From 2 choices of reacting atoms it relaxed 96 poses with the bonds half made, tried to climb from 2 of them to saddles, and drove the bonds from 10 other starts, and found 9 paths, repeats included. 2 of the lowest paths were then tried in DFT. The record gives one that runs downhill from the gas if there is one, and otherwise the lowest, preferring those without side reactions. Each saddle has a negative curvature in DFT, and was followed down on both sides. A lower path, or another reaction altogether, may exist. Any barrier between the gas and the path's start wasn't searched for in DFT. Beside those counts, a second search from 22 new starts, with another learned potential, offered DFT one further path. The path that is given came from it. The lowest product was also sought by a second search, from new starts.", "clusters": "A value “on a cluster” is the slab's in HSE06-D3(BJ), plus the named method's less HSE06-D3(BJ)'s on C9H16F2, which is cut from each structure around the reacting atoms, with H on its 15 cut bonds. A gas is its own cluster. Those runs are PySCF's, all-electron and scalar-relativistic (X2C), with density fitting and no counterpoise correction. The functionals are in x2c-TZVPPall with added diffuse functions, and the VV10 and rVV10 terms are evaluated on densities that were converged without them. CCSD(T) is on restricted Hartree–Fock orbitals in x2c-TZVPPall, with a frozen core, and without the empty natural orbitals that MP2 and HSE06 hardly fill. MP2 adds those orbitals and the step to x2c-QZVPPall with diffuse functions, without extrapolating. Whatever the cluster leaves out, such as most of a molecule's binding by dispersion, stays the hybrid's. As a test of the cut, the change from r²SCAN+rVV10 to HSE06-D3(BJ) in the barrier differs by 0.16 eV between cluster and slab, or 2% of that value. In six steps of deposition, ωB97M-V's values on a cluster lay a mean 0.07 eV (6%) from its values on the whole slab in our DFT code, mostly binding more, and 0.19 eV (25%) for one adsorption.", "zero_point_terms": "They are harmonic, from the vibrations of 10 atoms at and around the reacting bonds, with all the others held. DFT's are from central differences of 0.03 Å, which soften the turning of an X–H, so that a free H₂'s or HF's reads up to about 200i cm⁻¹. "}, "known_errors": ["Where 17 saddles from the same search were set against experiments, mostly for small molecules on silicon and metals, r²SCAN+rVV10's energy from the gas was off by 0.38 eV on average (70% of their mean size), and too low in 16. Against seven measured activation energies of eliminations from silanes, halodisilanes and germanes in the gas, r²SCAN+rVV10 with zero-point terms was off by 0.18 eV on average (8%), and missed our mark on the changes between like reactions (0.28 eV off, or about 100% of their mean size). On those molecules ωB97M-V (7%) and CCSD(T) (5%) met our marks. The highest step of one atom's removal didn't predict the measured activation energies of eight whole etches of Si and SiO₂, and missed our mark. Three of those, all by halogens or their atoms, had a stage for which no path to a stable product was found, and the other five were off by 0.8 eV on average (about 80%). These checks, and any counts of repeated searches, are from calculations in our DFT code, another code. The quickest 26 of 28 steps that were searched afresh in both codes had the same sort of outcome, though in one a search found only a part of the path. Their r²SCAN+rVV10 barriers and other energies differed by a mean 0.018 eV (under 2%), and by at most 0.05 eV but for two reaction energies (0.13 and 0.28 eV), whose searches probably found different products. The other 2 weren't compared.", "In a random 44 steps with a whole barrier, a harder search from another seed moved that by a mean 0.04 eV (3%), and lowered no highest saddle by over 0.05 eV, but in two it found only a barrier 0.3 or 0.5 eV (5 or 48%) higher. Of eight with a partial or stray path, it lowered one by 1.05 eV (75% of those barriers' mean). Of 11 with no barrier, it gave a saddle in one. ", "Energies are electronic ones, extrapolated to no smearing, with no zero-point, thermal or entropy terms and no spin–orbit coupling. They hold for this slab and coverage, and the slab's size wasn't varied for this case."], "reacting_bonds": {"mechanism_searched": "The reacting C atom gains F, and the C atom from which it parts gains H.", "site_and_mechanism": "directly", "bonds_to_form": ["C113–F161", "C102–H162"], "bonds_to_break": ["F161–H162", "C113–C102"]}, "outcome": "One saddle was found on the path.", "values": [{"quantity": "barrier", "definition": "The energy of the saddle less that of the path's start.", "eV": {"r²SCAN+rVV10": 6.81, "CCSD(T) on a cluster": 7.56, "HSE06-D3(BJ)": 7.29, "rev-vdW-DF2": 6.78, "RPBE": 7.52, "ωB97M-V on a cluster": 7.44}, "agreement": "The slab's 3 methods with dispersion span 0.51 eV, or 7% of r²SCAN+rVV10's value.", "zero_point_term_to_add_eV": {"r²SCAN+rVV10": -0.07}}, {"quantity": "saddle's energy from the gas", "definition": "The energy of the saddle less that of the reactants apart. It's negative where the saddle lies below the gas's level.", "eV": {"r²SCAN+rVV10": 6.69, "CCSD(T) on a cluster": 7.5, "HSE06-D3(BJ)": 7.23, "rev-vdW-DF2": 6.71, "RPBE": 7.59, "ωB97M-V on a cluster": 7.38}, "agreement": "The slab's 3 methods with dispersion agree on the sign, and span 0.54 eV, or 8% of r²SCAN+rVV10's value. RPBE, without dispersion, has the same sign as r²SCAN+rVV10.", "zero_point_term_to_add_eV": {"r²SCAN+rVV10": -0.04}}, {"quantity": "reverse barrier", "definition": "The energy of the saddle less that of the path's end.", "eV": {"r²SCAN+rVV10": 2.19, "CCSD(T) on a cluster": 2.55, "HSE06-D3(BJ)": 2.33, "rev-vdW-DF2": 2.02, "RPBE": 2.05, "ωB97M-V on a cluster": 2.47}, "agreement": "The slab's 3 methods with dispersion span 0.31 eV, or 14% of r²SCAN+rVV10's value.", "zero_point_term_to_add_eV": {"r²SCAN+rVV10": -0.23}}, {"quantity": "largest rise", "definition": "Each method's own largest rise from one state to a later one, between the reactants and the products, among the states that it calculated. In r²SCAN+rVV10 it's from the path's start to the saddle.", "eV": {"r²SCAN+rVV10": 6.81, "CCSD(T) on a cluster": 7.56, "HSE06-D3(BJ)": 7.29, "rev-vdW-DF2": 6.78, "RPBE": 7.59, "ωB97M-V on a cluster": 7.44}, "agreement": "The slab's 3 methods with dispersion span 0.51 eV, or 7% of r²SCAN+rVV10's value.", "zero_point_term_to_add_eV": {"r²SCAN+rVV10": -0.07}}, {"quantity": "adsorption energy", "definition": "The energy of the path's start less that of the reactants apart. It's negative where the gas binds, before it reacts. Only places near the reacting sites were searched.", "eV": {"r²SCAN+rVV10": -0.12, "CCSD(T) on a cluster": -0.05, "HSE06-D3(BJ)": -0.06, "rev-vdW-DF2": -0.07, "RPBE": 0.07, "ωB97M-V on a cluster": -0.06}, "agreement": "The slab's 3 methods with dispersion agree on the sign, and span 0.06 eV, or 50% of r²SCAN+rVV10's value. RPBE, without dispersion, has the opposite sign to r²SCAN+rVV10.", "zero_point_term_to_add_eV": {"r²SCAN+rVV10": 0.03}}, {"quantity": "reaction energy", "definition": "The energy of the path's end less that of the reactants apart. It's negative where the step releases energy. The product is the minimum in which this path ends, and may not be the lowest.", "eV": {"r²SCAN+rVV10": 4.5, "CCSD(T) on a cluster": 4.95, "HSE06-D3(BJ)": 4.9, "rev-vdW-DF2": 4.68, "RPBE": 5.53, "ωB97M-V on a cluster": 4.9}, "agreement": "The slab's 3 methods with dispersion agree on the sign, and span 0.40 eV, or 9% of r²SCAN+rVV10's value. RPBE, without dispersion, has the same sign as r²SCAN+rVV10.", "zero_point_term_to_add_eV": {"r²SCAN+rVV10": 0.18}}], "rate_constants": {"about": "log₁₀ of rates in s⁻¹ over one saddle at one site, by harmonic transition-state theory. Each takes its method's energies, and r²SCAN+rVV10's quantum vibrations of the atoms that the zero-point terms cover, with those under 50 cm⁻¹ raised to that. The spread is that of the methods with dispersion. It isn't the whole error, since tunnelling, other paths, anharmonic motion and the other atoms' entropy are left out. None is given where a barrier is too low for the theory, or from a molecule that the method binds by under 3kT. They haven't been checked against measurements, and aren't rates of growth or etching.", "tables": [{"of": "From the gas over the saddle. It's for a free site and an ideal gas at 1 Torr, and holds while adsorbed molecules mostly desorb again. None is given where they would mostly fill the site.", "rates": [{"celsius": 25, "log10_per_second": {"r²SCAN+rVV10": -109.7, "CCSD(T) on a cluster": -123.5, "HSE06-D3(BJ)": -118.9, "rev-vdW-DF2": -110.0, "RPBE": -124.9, "ωB97M-V on a cluster": -121.3}, "spread_in_decades": 13.8}, {"celsius": 250, "log10_per_second": {"r²SCAN+rVV10": -61.6, "CCSD(T) on a cluster": -69.4, "HSE06-D3(BJ)": -66.8, "rev-vdW-DF2": -61.8, "RPBE": -70.2, "ωB97M-V on a cluster": -68.2}, "spread_in_decades": 7.8}, {"celsius": 600, "log10_per_second": {"r²SCAN+rVV10": -35.9, "CCSD(T) on a cluster": -40.6, "HSE06-D3(BJ)": -39.1, "rev-vdW-DF2": -36.0, "RPBE": -41.1, "ωB97M-V on a cluster": -39.9}, "spread_in_decades": 4.7}]}, {"of": "From the path's start over the saddle. The molecule can desorb instead, so this doesn't rank gases by how readily they react.", "rates": [{"celsius": 25, "log10_per_second": {"r²SCAN+rVV10": -103.4, "CCSD(T) on a cluster": null, "HSE06-D3(BJ)": null, "rev-vdW-DF2": null, "RPBE": null, "ωB97M-V on a cluster": null}}]}, {"of": "Backwards from the path's end over the saddle.", "rates": [{"celsius": 25, "log10_per_second": {"r²SCAN+rVV10": -20.4, "CCSD(T) on a cluster": -26.6, "HSE06-D3(BJ)": -22.8, "rev-vdW-DF2": -17.6, "RPBE": -18.1, "ωB97M-V on a cluster": -25.3}, "spread_in_decades": 9.0}, {"celsius": 250, "log10_per_second": {"r²SCAN+rVV10": -5.9, "CCSD(T) on a cluster": -9.5, "HSE06-D3(BJ)": -7.3, "rev-vdW-DF2": -4.4, "RPBE": -4.6, "ωB97M-V on a cluster": -8.7}, "spread_in_decades": 5.1}, {"celsius": 600, "log10_per_second": {"r²SCAN+rVV10": 1.8, "CCSD(T) on a cluster": -0.3, "HSE06-D3(BJ)": 1.0, "rev-vdW-DF2": 2.8, "RPBE": 2.6, "ωB97M-V on a cluster": 0.2}, "spread_in_decades": 3.1}]}]}, "notes": ["A separate search over sites and conformers found no product of this equation alone that lies more than 0.05 eV below this path's."], "states": {"about": "All of these are r²SCAN+rVV10's, unless a key names another method. An atom's number is its place in the cell, and a bonded neighbour is any atom within about 1.3 times the sum of the covalent radii, which at a saddle can be a mere contact. Energies count from the surface before the step, with any arriving gas far away. An imaginary wavenumber is from DFT's curvature along a direction that the optimiser's model gave, so its size is roughly a lower limit. Stiff vibrations are the harmonic ones above 1300 cm⁻¹, of the atoms around the reacting bonds alone. A slab's gap and edges are those of the whole thin slab at its k-points, surface states and underside included, so they aren't the material's own. Those points omit Γ, so they can overstate even the slab's gap, and serve only to compare states. Where a molecule has no bound empty level, its LUMO is a state of its box. The dipole is the whole cell's, and is positive where its positive end is on top. Bader's charges are from VASP's smooth valence density, in basins that critic2 found, and in tests lay up to 0.23 e from those of our DFT code (about 6% of Si's, and 10% of H's). ", "in_order": [{"state": "the surface before the step", "is": "a minimum", "lengths_Å": {"C113–C102": 1.54}, "bonded_neighbours_Å": {"C102": "C85 1.53, C117 1.54, C113 1.54, C86 1.56", "C113": "F145 1.35, C98 1.54, C102 1.54, C116 1.62"}, "bader_charges_e": {"C102": -0.01, "C113": 0.66}, "gap_eV": {"r²SCAN+rVV10": 4.14, "HSE06-D3(BJ)": 4.5}, "band_edges_from_the_vacuum_eV": {"r²SCAN+rVV10": {"highest_filled": -8.62, "lowest_empty": -4.48}, "HSE06-D3(BJ)": {"highest_filled": -9.37, "lowest_empty": -4.86}}, "dipole_e_Å": -2.34}, {"state": "the arriving gas", "is": "a molecule of HF", "lengths_Å": {"F161–H162": 0.92}, "stiff_vibrations_per_cm": [4055], "bonded_neighbours_Å": {"F161": "H162 0.92", "H162": "F161 0.92"}, "bader_charges_e": {"F161": -0.77, "H162": 0.77}, "homo_lumo_gap_eV": {"r²SCAN+rVV10": 9.72, "HSE06-D3(BJ)": 10.73}}, {"state": "the path's start", "is": "a minimum", "energy_eV": -0.12, "lengths_Å": {"C113–F161": 4.17, "C102–H162": 3.7, "F161–H162": 0.92, "C113–C102": 1.54}, "stiff_vibrations_per_cm": [4024], "bonded_neighbours_Å": {"C102": "C85 1.53, C113 1.54, C117 1.54, C86 1.56", "C113": "F145 1.36, C98 1.54, C102 1.54, C116 1.62", "F161": "H162 0.92", "H162": "F161 0.92"}, "bader_charges_e": {"C102": -0.01, "C113": 0.64, "F161": -0.79, "H162": 0.79, "sum over the atoms from the gas": 0.0}, "gap_eV": {"r²SCAN+rVV10": 4.14, "HSE06-D3(BJ)": 4.54}, "dipole_e_Å": -2.68}, {"state": "the saddle", "is": "a saddle", "energy_eV": 6.69, "lengths_Å": {"C113–F161": 1.85, "C102–H162": 1.28, "F161–H162": 1.15, "C113–C102": 2.23}, "angles_deg": {"H162–F161–C113": 58, "C102–C113–F161": 72, "F161–H162–C102": 171, "C113–C102–H162": 44}, "imaginary_wavenumber_per_cm": 1258, "stiff_vibrations_per_cm": [1653], "bonded_neighbours_Å": {"C102": "H162 1.28, C85 1.51, C117 1.52, C86 1.53", "C113": "F145 1.33, C116 1.57, C98 1.58", "F161": "H162 1.15", "H162": "F161 1.15, C102 1.28"}, "bader_charges_e": {"C102": -0.24, "C113": 0.84, "F161": -0.59, "H162": 0.48, "sum over the atoms from the gas": -0.11}, "gap_eV": {"r²SCAN+rVV10": 2.83, "HSE06-D3(BJ)": 3.83}, "dipole_e_Å": -2.37}, {"state": "the path's end", "is": "a minimum", "energy_eV": 4.5, "lengths_Å": {"C113–F161": 1.33, "C102–H162": 1.05, "F161–H162": 1.74, "C113–C102": 2.63}, "stiff_vibrations_per_cm": [1477, 3542], "bonded_neighbours_Å": {"C102": "H162 1.05, C86 1.50, C117 1.51, C85 1.52", "C113": "F161 1.33, F145 1.33, C116 1.57, C98 1.84", "F161": "C113 1.33", "H162": "C102 1.05"}, "bader_charges_e": {"C102": 0.01, "C113": 1.29, "F161": -0.65, "H162": 0.04, "sum over the atoms from the gas": -0.61}, "gap_eV": {"r²SCAN+rVV10": 4.05, "HSE06-D3(BJ)": 4.42}, "dipole_e_Å": -2.26}]}, "structures": {"about": "Positions in Å of the reacting groups and the atoms that hold them, with the vacuum along +z. The minima and saddles are r²SCAN+rVV10's. The slab is periodic in its plane, so two bonded atoms may be printed a cell apart.", "the path's start": "C85 8.80 7.59 11.31; C86 8.80 10.07 11.49; C98 6.29 8.75 12.31; C102 8.80 8.75 12.31; C113 7.55 8.37 13.11; C116 7.55 6.75 13.10; C117 10.06 8.37 13.11; F145 7.54 8.81 14.39; F161 8.81 9.98 16.75; H162 8.79 9.57 15.93", "the saddle": "C85 8.79 7.62 11.34; C86 8.84 10.09 11.48; C98 6.24 8.71 12.42; C102 8.91 8.79 12.28; C113 7.20 8.11 13.52; C116 7.54 6.63 13.11; C117 10.13 8.38 13.08; F145 6.70 7.89 14.73; F161 8.02 9.50 14.41; H162 8.35 9.16 13.37", "the path's end": "C85 8.78 7.62 11.33; C86 8.87 10.11 11.41; C98 6.21 8.68 12.47; C102 8.92 8.85 12.22; C113 7.11 7.93 13.89; C116 7.50 6.58 13.19; C117 10.11 8.43 13.06; F145 6.35 7.54 14.91; F161 7.99 8.68 14.55; H162 8.09 8.99 12.84"}, "run_times": ["search for the step's paths with the learned potential PET-MAD and D3(BJ) (162 atoms): 3,863 s on 16 vCPUs (AMD EPYC).", "starts for a second search with the learned potential PET-MAD and D3(BJ) (162 atoms): 399 s on 8 vCPUs (AMD EPYC).", "searches for saddles and their ends with a learned potential, and not DFT (162 atoms): 52 s on one shared H100.", "single points on a second search's paths with the learned potential PET-MAD and D3(BJ) (162 atoms): 20 s on 4 vCPUs (Intel Xeon).", "search for the lowest product with the learned potential PET-MAD and D3(BJ) (162 atoms): 378 s on 16 vCPUs (AMD EPYC).", "first guesses at the step's saddles with the learned potential PET-MAD and D3(BJ) (162 atoms): 421 s on 16 vCPUs (AMD EPYC).", "relaxations with a learned potential, and not DFT (162 atoms): 24 s on one shared H100.", "checks of the proposed structures with the learned potential PET-MAD and D3(BJ) (162 atoms): 20 s on 8 vCPUs (Intel Xeon).", "single points of a molecule or a capped cluster in HSE06-D3(BJ), ωB97M-V, r²SCAN+rVV10, in a triple-zeta basis, in PySCF, 5 runs (2 to 27 atoms): 10 to 280 s each on 8 vCPUs (AMD EPYC, Intel Xeon).", "CCSD(T) of a molecule or a capped cluster in a triple-zeta basis, with MP2 in a quadruple-zeta one, in PySCF, 4 runs (25 to 27 atoms): 919 to 2,491 s each on 16 vCPUs (AMD EPYC, Intel Xeon).", "CCSD(T) of a molecule or a capped cluster in a triple-zeta basis, with MP2 in a quadruple-zeta one, in PySCF (2 atoms): 10 s on 8 vCPUs (AMD EPYC)."]}